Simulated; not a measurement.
{"material": "amorphous SiO₂/largely crystalline HfO₂ with an oxide layer of 75% La and 25% P", "family": "dipole layers between amorphous silica and largely crystalline hafnia", "design": {"dopant": "La", "codopant": "P", "share": 25}, "added_cations_1e14_per_cm2": {"La": 5.44, "P": 1.81}, "method": "Learned potentials made this structure. NEP89 quenched the two films, and PET-MAD relaxed them, and then, with every mass set to 25 u, melted the middle of the stack at 5000 K, held it at 3200 K for 4.5 ps, cooled it to 1400 K in 9 ps and then to 100 K, and relaxed it. r²SCAN at 500 eV (PAW, Γ point, dipole correction) then relaxed it for up to 12 steps, towards 0.12 eV/Å. Atoms tagged 0 stayed where the potentials put them, and those tagged 2 moved as one body. The undoped stacks' and crystalline oxides' values were calculated beforehand in the DFT code, with the same PAW files. A threshold shift is the vacuum step of a blank, which is the same stack with a layer of HfO₂, less this stack's. In trials with P alone, no chain of bonds joined the silica to the hafnia in 3 of 16 cells. The shift of such a cell is that of two separate faces with the oxide between them, and not of a bonded gate stack.", "check_against_measurements": "This method missed its check: for six elements, differences between mean shifts were 0.32 V off, where 0.25 was allowed and predicting no change gives 0.44. That supports a large change's direction, and not its size. The other quantities are unchecked. No measured shift was compared for P.", "limits": "There is no silicon channel, gate metal or fixed charge, and the layer was put at the interface by hand. The potentials have no explicit long-range electrostatics. PET-MAD's energies favour large dipoles more than r²SCAN's do, so it probably exaggerates differences between layers. The slab's free faces can set its gap. The melt's height is fixed by an assumed volume for each oxide, which the added thickness mostly repeats.", "note": "This is one small glass. Its step scatters from glass to glass by 0.6 to 1.2 V, depending on the layer, so only the mean of many is a prediction. A state's shares are as the DFT code divides it among the atoms, and another division would give other shares.", "zero_of_the_shifts": "The blank only adds HfO₂ to HfO₂, which should shift nothing, yet its vacuum step lies 0.26 ± 0.05 V from that of the stack with no layer, for an unknown cause. So the zero of these shifts is unsure by about that much, and those from the blank were mostly more negative than the measured ones.", "threshold_shift_of_all_cells_V": {"mean": -0.515, "standard_error": 0.074, "cells": 128, "mean_from_the_stack_with_no_layer": -0.25}, "r2SCAN": {"vacuum_step_hafnia_less_silica_eV": -1.925, "slab_gap_eV": 4.003, "highest_filled_state_shares": {"O": 0.94, "Si": 0.03, "Hf": 0.0, "La": 0.03, "P": 0.0}, "lowest_empty_state_shares": {"O": 0.4, "Si": 0.0, "Hf": 0.6, "La": 0.0, "P": 0.0}, "threshold_shift_V": 0.096, "largest_force_left_eV_per_angstrom": 0.055, "dopants": {"La": {"effective_coordination_number": 4.93, "oxygen_bond_angstrom": 2.389, "share_of_its_oxygens_on_Si": 0.52, "share_of_its_oxygens_on_Hf": 0.37}, "P": {"effective_coordination_number": 3.92, "oxygen_bond_angstrom": 1.542, "share_of_its_oxygens_on_Si": 0.0, "share_of_its_oxygens_on_Hf": 0.5}}, "Si_O_Si_bridges": 41, "oxygens_on_one_Si": 14, "O_O_bonds": 0}, "structure_from_the_learned_potentials": {"cell_angstrom": [10.5, 10.5, 30.0], "elements": "O O Si O O Si O O O O Si Si O Si O O Si Si Si O Si O O O Si Si O O O O Si Si O O O O Si O O O O O Si O Si Si O Si O O O O Si O O O O O O O O Si O Si Si Si O O Si O O O O O Hf O O O O O O Hf Hf Hf Hf O Hf Hf O O O O O O O Hf O Hf O O O O O O Hf O Hf Hf O O Hf O Hf O O O O O Hf Hf Hf O O Hf O O O Hf O O O Hf Hf O O Hf O O O O Hf Hf O O La O La La P O La P O O O La O O O O La O O O O O", "tags": "1001110011011110011100101001010001101000000101000011000101100111111101012112212121111221111122222121122112221122212211111111222211122122121122221111111111111111111111", "positions_angstrom": [[5.868, 3.144, 10.125], [4.109, 6.675, 7.509], [1.584, 4.051, 8.033], [9.176, 9.19, 12.11], [9.129, 7.241, 14.658], [9.082, 2.613, 11.138], [2.352, 7.379, 5.756], [8.678, 5.124, 7.65], [3.433, 1.756, 10.36], [8.855, 3.468, 9.782], [1.629, 8.667, 6.477], [6.834, 1.749, 12.976], [0.652, 8.39, 13.387], [2.028, 8.335, 9.664], [7.214, 0.287, 12.395], [1.655, 8.47, 8.103], [7.398, 9.168, 8.566], [10.357, 8.095, 11.961], [8.312, 10.265, 11.326], [1.002, 7.636, 15.715], [3.836, 0.393, 6.334], [2.869, 3.189, 7.565], [4.878, 4.232, 15.327], [0.127, 3.354, 7.868], [2.604, 5.436, 10.591], [7.943, 5.652, 6.286], [7.91, 9.407, 5.466], [0.763, 8.484, 10.667], [6.96, 10.434, 7.645], [5.396, 0.482, 10.15], [5.672, 6.67, 7.929], [6.789, 10.482, 6.025], [5.194, 10.15, 5.784], [3.052, 9.577, 9.946], [9.867, 1.656, 14.259], [5.534, 3.272, 6.691], [10.337, 8.349, 14.851], [0.074, 8.82, 5.989], [6.182, 8.06, 8.625], [6.534, 6.389, 6.598], [7.602, 4.289, 5.413], [2.514, 9.981, 6.082], [3.943, 3.288, 6.335], [5.266, 2.025, 12.404], [9.007, 8.393, 6.191], [2.505, 0.932, 17.481], [3.984, 0.674, 7.94], [2.973, 6.073, 6.503], [8.116, 2.613, 7.316], [3.692, 1.853, 5.58], [10.395, 3.003, 11.975], [1.758, 4.451, 9.607], [9.042, 3.619, 8.164], [3.614, 4.779, 5.681], [7.008, 1.477, 5.38], [6.6, 5.385, 11.478], [8.846, 6.849, 5.639], [2.743, 6.928, 9.931], [7.824, 2.839, 12.224], [8.65, 8.45, 7.79], [5.913, 5.393, 8.897], [3.869, 0.375, 9.512], [9.118, 1.045, 10.758], [0.052, 2.955, 13.639], [5.017, 1.962, 10.771], [5.664, 4.769, 10.361], [3.161, 1.09, 16.038], [4.101, 4.846, 10.753], [7.038, 2.917, 6.15], [7.731, 9.498, 10.064], [1.665, 5.462, 7.254], [9.807, 6.601, 12.04], [0.508, 6.033, 24.613], [1.073, 4.388, 19.083], [2.57, 4.272, 20.496], [8.148, 7.774, 22.605], [5.428, 0.779, 22.8], [1.643, 3.208, 13.995], [8.193, 2.523, 24.559], [3.986, 9.549, 20.947], [0.503, 2.533, 24.618], [5.894, 9.638, 18.37], [2.693, 7.803, 20.517], [0.068, 6.116, 19.332], [5.227, 5.988, 19.215], [0.501, 9.536, 24.62], [6.9, 4.274, 24.186], [7.839, 7.833, 20.454], [4.545, 9.464, 17.035], [6.532, 1.112, 18.736], [9.684, 9.572, 15.633], [6.726, 6.072, 20.706], [8.148, 4.272, 22.601], [8.192, 9.52, 24.565], [5.427, 4.279, 22.796], [1.65, 7.784, 24.191], [0.178, 0.781, 22.802], [2.802, 0.685, 20.576], [2.898, 7.79, 22.604], [6.722, 2.51, 20.824], [9.823, 4.348, 14.118], [8.148, 0.771, 22.606], [5.427, 7.782, 22.798], [3.685, 1.137, 18.708], [5.268, 2.615, 19.354], [0.176, 7.784, 22.804], [4.312, 2.53, 23.086], [6.899, 7.775, 24.189], [9.009, 4.443, 18.894], [6.403, 4.232, 18.988], [1.648, 0.784, 24.194], [8.197, 6.018, 24.56], [9.564, 2.528, 23.088], [9.267, 2.599, 20.816], [5.751, 2.527, 24.613], [2.944, 9.535, 24.564], [4.036, 2.474, 20.972], [3.912, 4.246, 19.015], [7.764, 4.294, 20.559], [0.058, 9.438, 19.145], [0.056, 2.626, 19.06], [9.491, 0.736, 18.891], [9.315, 9.527, 20.892], [7.96, 0.824, 20.423], [2.899, 4.282, 22.6], [2.949, 6.034, 24.555], [2.946, 2.537, 24.562], [9.566, 6.028, 23.087], [6.556, 7.633, 18.752], [1.26, 7.697, 18.88], [4.038, 5.983, 20.954], [9.562, 9.531, 23.091], [6.897, 0.774, 24.191], [3.912, 7.568, 18.998], [5.755, 6.028, 24.61], [4.316, 6.031, 23.082], [9.274, 6.044, 20.916], [0.178, 4.279, 22.802], [1.459, 9.638, 20.557], [6.834, 9.614, 20.376], [1.653, 4.282, 24.189], [4.311, 9.531, 23.089], [5.75, 9.527, 24.617], [2.898, 0.788, 22.607], [3.759, 2.453, 14.449], [9.538, 3.075, 17.043], [2.934, 7.991, 16.894], [7.758, 7.428, 16.561], [4.933, 5.751, 15.526], [2.02, 5.581, 12.058], [8.529, 1.018, 15.957], [9.074, 4.519, 17.263], [6.702, 1.807, 14.551], [9.221, 7.831, 18.889], [7.798, 4.906, 16.596], [8.032, 5.588, 13.171], [10.111, 5.652, 17.171], [1.376, 2.042, 17.721], [3.572, 6.337, 15.078], [1.509, 2.306, 20.469], [1.235, 5.789, 14.04], [5.082, 6.146, 17.032], [1.7, 10.052, 17.863], [6.147, 6.395, 14.818], [1.528, 6.086, 20.798], [7.317, 9.625, 17.047]]}, "structure_after_r2SCAN": {"cell_angstrom": [10.5, 10.5, 30.0], "elements": "O O Si O O Si O O O O Si Si O Si O O Si Si Si O Si O O O Si Si O O O O Si Si O O O O Si O O O O O Si O Si Si O Si O O O O Si O O O O O O O O Si O Si Si Si O O Si O O O O O Hf O O O O O O Hf Hf Hf Hf O Hf Hf O O O O O O O Hf O Hf O O O O O O Hf O Hf Hf O O Hf O Hf O O O O O Hf Hf Hf O O Hf O O O Hf O O O Hf Hf O O Hf O O O O Hf Hf O O La O La La P O La P O O O La O O O O La O O O O O", "tags": "1001110011011110011100101001010001101000000101000011000101100111111101012112212121111221111122222121122112221122212211111111222211122122121122221111111111111111111111", "positions_angstrom": [[5.92, 3.137, 10.097], [4.109, 6.675, 7.509], [1.584, 4.051, 8.033], [9.297, 9.252, 12.092], [9.31, 7.25, 14.656], [9.167, 2.618, 11.109], [2.352, 7.379, 5.756], [8.678, 5.124, 7.65], [3.498, 1.725, 10.376], [8.88, 3.493, 9.781], [1.629, 8.667, 6.477], [6.943, 1.758, 12.952], [0.765, 8.417, 13.361], [2.103, 8.318, 9.641], [7.313, 0.296, 12.378], [1.655, 8.47, 8.103], [7.398, 9.168, 8.566], [10.45, 8.129, 11.943], [8.395, 10.277, 11.288], [1.188, 7.701, 15.69], [3.836, 0.393, 6.334], [2.869, 3.189, 7.565], [5.02, 4.336, 15.336], [0.127, 3.354, 7.868], [2.639, 5.426, 10.572], [7.943, 5.652, 6.286], [7.91, 9.407, 5.466], [0.86, 8.496, 10.657], [6.96, 10.434, 7.645], [5.473, 0.476, 10.114], [5.672, 6.67, 7.929], [6.789, 10.482, 6.025], [5.194, 10.15, 5.784], [3.156, 9.532, 9.927], [10.043, 1.687, 14.222], [5.534, 3.272, 6.691], [10.494, 8.382, 14.843], [0.074, 8.82, 5.989], [6.182, 8.06, 8.625], [6.534, 6.389, 6.598], [7.602, 4.289, 5.413], [2.514, 9.981, 6.082], [3.943, 3.288, 6.335], [5.374, 2.02, 12.38], [9.007, 8.393, 6.191], [2.655, 1.058, 17.473], [3.984, 0.674, 7.94], [2.973, 6.073, 6.503], [8.116, 2.613, 7.316], [3.692, 1.853, 5.58], [10.502, 2.993, 11.919], [1.772, 4.443, 9.606], [9.042, 3.619, 8.164], [3.614, 4.779, 5.681], [7.008, 1.477, 5.38], [6.61, 5.354, 11.498], [8.846, 6.849, 5.639], [2.804, 6.901, 9.886], [7.93, 2.848, 12.211], [8.65, 8.45, 7.79], [5.913, 5.393, 8.897], [3.933, 0.357, 9.508], [9.18, 1.057, 10.696], [0.199, 2.99, 13.573], [5.089, 1.946, 10.747], [5.687, 4.755, 10.359], [3.294, 1.226, 16.027], [4.121, 4.801, 10.758], [7.038, 2.917, 6.15], [7.773, 9.476, 10.065], [1.665, 5.462, 7.254], [9.853, 6.654, 12.002], [0.646, 6.189, 24.61], [1.225, 4.541, 19.073], [2.716, 4.429, 20.487], [8.286, 7.931, 22.601], [5.566, 0.935, 22.796], [1.789, 3.256, 13.926], [8.331, 2.679, 24.556], [4.123, 9.71, 20.958], [0.641, 2.69, 24.615], [6.069, 9.771, 18.347], [2.841, 7.963, 20.503], [0.218, 6.268, 19.328], [5.381, 6.14, 19.211], [0.639, 9.692, 24.616], [7.038, 4.43, 24.183], [7.996, 7.978, 20.438], [4.697, 9.614, 17.039], [6.686, 1.251, 18.74], [9.817, 9.583, 15.646], [6.871, 6.226, 20.708], [8.286, 4.428, 22.598], [8.33, 9.676, 24.561], [5.565, 4.435, 22.793], [1.788, 7.941, 24.187], [0.316, 0.937, 22.799], [2.942, 0.846, 20.574], [3.036, 7.946, 22.6], [6.869, 2.65, 20.826], [9.969, 4.377, 14.061], [8.286, 0.927, 22.603], [5.565, 7.938, 22.795], [3.823, 1.278, 18.706], [5.424, 2.755, 19.352], [0.314, 7.94, 22.8], [4.45, 2.686, 23.082], [7.037, 7.931, 24.186], [9.151, 4.562, 18.895], [6.55, 4.378, 19.005], [1.786, 0.94, 24.19], [8.335, 6.175, 24.556], [9.702, 2.684, 23.084], [9.414, 2.745, 20.827], [5.889, 2.683, 24.61], [3.082, 9.692, 24.56], [4.193, 2.623, 20.97], [4.058, 4.395, 19.019], [7.906, 4.441, 20.558], [0.212, 9.587, 19.108], [0.208, 2.775, 19.066], [9.642, 0.886, 18.881], [9.468, 9.675, 20.886], [8.107, 0.969, 20.408], [3.037, 4.438, 22.597], [3.087, 6.19, 24.551], [3.084, 2.693, 24.559], [9.704, 6.184, 23.084], [6.727, 7.764, 18.734], [1.422, 7.842, 18.878], [4.182, 6.136, 20.952], [9.7, 9.687, 23.087], [7.035, 0.93, 24.187], [4.084, 7.733, 19.006], [5.893, 6.184, 24.607], [4.454, 6.187, 23.078], [9.42, 6.187, 20.911], [0.316, 4.435, 22.799], [1.605, 9.814, 20.523], [6.99, 9.754, 20.368], [1.791, 4.438, 24.185], [4.449, 9.687, 23.086], [5.888, 9.683, 24.614], [3.036, 0.944, 22.604], [3.916, 2.541, 14.406], [9.719, 3.222, 17.031], [3.115, 8.103, 16.862], [7.929, 7.55, 16.514], [5.089, 5.853, 15.522], [2.048, 5.626, 12.029], [8.715, 1.108, 15.929], [9.208, 4.644, 17.268], [6.844, 1.849, 14.528], [9.38, 7.98, 18.883], [7.922, 4.998, 16.61], [8.136, 5.617, 13.117], [10.209, 5.811, 17.178], [1.532, 2.164, 17.762], [3.744, 6.458, 15.053], [1.658, 2.474, 20.488], [1.373, 5.822, 14.049], [5.219, 6.268, 17.027], [1.843, 10.172, 17.815], [6.315, 6.475, 14.815], [1.67, 6.241, 20.796], [7.482, 9.758, 17.033]]}, "run_times": ["melt and quench of 2 cells with the learned potential PET-MAD, 64 runs (166 atoms): 2,518 to 6,995 s each on 4 vCPUs (AMD EPYC, Intel Xeon).", "r²SCAN relaxation, 128 runs (166 atoms): 120 to 967 s each on 16 vCPUs (AMD EPYC, Intel Xeon).", "HSE06 single point, 4 runs (166 atoms): 465 to 1,938 s each on 16 vCPUs (AMD EPYC, Intel Xeon)."]}